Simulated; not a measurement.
{"formula": "CaZn2(O2)(PO4)2", "space_group": "Pbcn", "property": "Bader charges", "method": {"name": "r²SCAN, with Bader's analysis of the density", "program": "our DFT code", "known_error": "In our tests on over 100 crystals, our DFT code's and VASP's mean charges of an element differed by 0.01 e in the median, and by about 0.3 e at most, in perchlorates, where our DFT code's match a calculation with all the electrons."}, "notes": ["Sites are numbered by element in the order of the structure's list, and are given only where an element's atoms differ by 0.05 e or more.", "A Bader charge is not an oxidation state: in a salt it's usually smaller, and in an alloy it also counts how the atoms share the space.", "Our own script averages the atoms' charges, and gives any maximum of the density on a bond between two like atoms of a non-metal or metalloid to those atoms.", "The remaining notes are on the crystal's structure and ground state.", "Where the moments lie on non-metals, the gap in r²SCAN can be far narrower than a hybrid functional's.", "r²SCAN can choose the wrong magnetic order, or give one to a crystal that really has none."], "values": {"mean_charges_e": {"Ca": 1.67, "Zn": 1.4, "P": 3.88, "O": -1.22}, "charges_of_unlike_sites_e": {"O1": -0.01, "O2": -1.57, "O3": -1.52, "O4": -1.52, "O5": -1.49}, "mean_basin_volumes_Å3": {"Ca": 12.7, "Zn": 10.7, "P": 2.8, "O": 16.3}}, "structure": {"cell": {"a": 16.463, "b": 7.43, "c": 6.655}, "sites": [["Ca", "4c", 0, 0.1215, 0.25], ["Zn", "8d", 0.2132, 0.4875, 0.2171], ["P", "8d", 0.1491, 0.1768, 0.9608], ["O", "8d", 0.0225, 0.4392, 0.4783], ["O", "8d", 0.0738, 0.0581, 0.9535], ["O", "8d", 0.1424, 0.2853, 0.1589], ["O", "8d", 0.1552, 0.2948, 0.7748], ["O", "8d", 0.2275, 0.0561, 0.9702]], "relaxed_in": "r²SCAN", "starting_structure": "a calculated one from the Alexandria database"}, "ground_state": {"method": "r²SCAN", "program": "our DFT code", "energy_above_hull_meV_per_atom": 35, "magnetic_order": "antiferromagnetic"}, "run_times": {"this_property": ["Our DFT code, r²SCAN single point with Bader charges (60 atoms, 60 k-points, spin-polarised): 4.1 min on 16 vCPUs (Intel Xeon)."]}}